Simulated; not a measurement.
{"formula": "Pb2(CO3)Cl2", "space_group": "P4/mbm", "property": "band gap", "method": {"name": "HSE06, without phonons or spin–orbit coupling, but for the values that name the coupling", "program": "dft", "known_error": "In our tests on ten halides of Tl or Pb, HSE06 without spin–orbit coupling missed the measured gap by 0.3 eV on average, either way."}, "notes": ["The change that spin–orbit coupling makes to the gap is from HSE06 made self-consistent with it.", "In our tests on five halides of Tl or Pb, HSE06's gap with the coupling was 0.4 to 1.0 eV narrower than the measured one."], "values": {"band_gap_eV": 4.33, "gap_type": "direct", "valence_top_at": "Γ", "conduction_bottom_at": "Γ", "least_direct_gap_eV": 4.33, "band_gap_with_spin_orbit_eV": 3.82, "gap_type_with_spin_orbit": "indirect, but nearly direct", "least_direct_gap_with_spin_orbit_eV": 3.83}, "structure": {"cell": {"a": 8.156, "c": 8.936}, "sites": [["Pb", "8k", 0.1656, 0.6656, 0.2587], ["C", "4g", 0.3222, 0.8222, 0], ["O", "4g", 0.2093, 0.7093, 0], ["O", "8k", 0.3725, 0.8725, 0.1276], ["Cl", "4e", 0, 0, 0.2412], ["Cl", "4h", 0.3516, 0.8516, 0.5]], "relaxed_in": "r²SCAN", "starting_structure": "a measured one from the Crystallography Open Database"}, "ground_state": {"method": "r²SCAN", "program": "dft", "energy_above_hull_meV_per_atom": 0, "band_gap_eV": 3.76, "band_gap_with_spin_orbit_eV": 3.24, "magnetic_order": "none"}, "notes_on_the_results": {"notes": ["The valence bands are as high at Z, to within 0.01 eV."]}, "run_times": {"this_property": ["HSE06 single point with band energies, 2 runs (32 atoms): 30 s (8 k-points, bands at 1 k-point) and 67 s (3×3×3 k-mesh, bands at 5 k-points) on 16 vCPUs (AMD EPYC).", "HSE06+SOC single point with band energies (32 atoms, 8 k-points, bands at 1 k-point): 2.1 min on 32 vCPUs (AMD EPYC).", "Together these used 94 vCPU-minutes."]}}